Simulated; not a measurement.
{"material": "amorphous Co₇₃Zr₁₅Ni₁₂", "nominal_atomic_percent": {"Co": 73.0, "Ni": 12.0, "Zr": 15.0}, "how_its_cells_were_made": "The learned potential PET-OMat-S 1.0 cooled 4 melts of about 100 atoms (starting temperature 1700 to 1800 K) at 13 to 14 K/ps, with its pressure corrected to DFT's, to 45% of their starting temperature, and then to 300 K in a few ps. VASP, in r²SCAN at one k-point, with collinear spin from a ferromagnetic start, then relaxed each glass's atoms and volume at 0 K. So fast a quench leaves more disorder than a real glass has, and the composition may really crystallise or unmix.", "cell": "Number 2 of 4. One cell's values scatter about the glass's.", "atoms_in_the_cell": {"Co": 74, "Ni": 12, "Zr": 15}, "structure": {"method": "A learned potential's quench, relaxed in r²SCAN by VASP.", "cubic_cell_side_angstrom": 10.798, "positions_angstrom": {"Co": [[0.17, 0.22, 7.25], [1.5, 3.9, 4.62], [6.45, 7.55, 4.62], [9.56, 3.67, 8.16], [9.19, 9.77, 6.48], [3.33, 8.14, 7.4], [6.38, 2.26, 5.98], [0.94, 8.75, 8.87], [3.19, 9.22, 9.82], [6.49, 5.4, 3.06], [9.1, 5.58, 2.14], [8.47, 6.0, 4.42], [4.44, 4.72, 2.02], [4.27, 7.48, 5.26], [7.88, 0.51, 9.76], [4.14, 2.39, 0.36], [3.62, 0.94, 9.15], [1.34, 6.79, 10.04], [10.73, 10.11, 4.46], [7.58, 1.42, 1.2], [9.89, 7.84, 7.66], [9.59, 9.92, 8.85], [0.58, 4.1, 2.4], [3.96, 5.18, 4.42], [3.86, 5.7, 6.87], [9.44, 2.63, 2.05], [3.13, 10.74, 3.38], [2.72, 0.52, 0.67], [7.24, 10.03, 2.0], [5.56, 8.6, 1.11], [10.65, 1.81, 9.06], [1.06, 10.67, 2.4], [2.04, 4.79, 9.12], [3.7, 9.72, 5.56], [5.03, 0.66, 2.16], [10.12, 7.89, 5.12], [5.34, 9.39, 3.47], [8.45, 3.62, 6.02], [3.75, 6.47, 9.07], [9.87, 3.9, 4.12], [6.21, 1.21, 8.19], [7.64, 9.07, 10.67], [7.24, 9.58, 8.27], [7.26, 7.64, 2.47], [7.67, 3.47, 3.64], [0.35, 1.89, 3.5], [2.36, 5.64, 2.94], [1.09, 8.83, 6.34], [8.57, 2.62, 10.1], [0.17, 6.09, 3.72], [3.69, 3.17, 5.57], [0.65, 6.48, 1.47], [6.26, 3.25, 10.21], [5.68, 7.61, 7.19], [8.25, 5.62, 7.43], [5.38, 3.24, 3.99], [4.8, 9.87, 8.03], [0.03, 2.65, 6.5], [4.33, 4.63, 10.46], [1.59, 6.68, 7.63], [10.37, 5.82, 8.71], [2.47, 10.33, 7.66], [5.89, 2.89, 1.81], [2.14, 2.64, 10.01], [7.84, 3.97, 1.16], [4.67, 1.11, 4.53], [5.44, 8.09, 9.55], [8.6, 1.33, 7.64], [7.95, 7.7, 6.31], [1.32, 0.14, 9.68], [2.06, 6.38, 5.37], [1.92, 1.98, 7.78], [2.32, 4.37, 0.84], [1.19, 8.93, 0.64]], "Ni": [[8.18, 5.02, 9.72], [1.97, 4.21, 6.9], [7.64, 7.34, 8.84], [0.83, 2.01, 1.03], [9.23, 0.31, 2.79], [6.9, 1.11, 3.61], [4.17, 1.07, 6.82], [3.49, 9.4, 1.59], [4.69, 7.07, 2.92], [5.93, 5.54, 8.58], [7.16, 3.45, 8.02], [8.1, 9.41, 4.26]], "Zr": [[6.36, 10.32, 5.9], [1.88, 0.91, 5.35], [5.52, 10.78, 10.52], [10.51, 5.41, 6.17], [4.41, 3.32, 8.14], [2.04, 8.34, 3.67], [6.42, 6.11, 0.42], [10.55, 4.24, 10.74], [3.3, 7.01, 0.8], [9.76, 8.37, 2.59], [2.93, 2.61, 2.78], [6.24, 5.07, 5.82], [9.55, 7.43, 10.56], [9.95, 0.03, 0.46], [9.05, 1.29, 5.07]]}}, "density": {"method": "The volume that VASP's r²SCAN gave after the learned potential's quench.", "known_error": "Against 31 measured amorphous metals it was 3% high on average, and its root-mean-square error in a change was 9%.", "g_per_cm3": 8.49}}